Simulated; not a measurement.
{"formula": "RuGa", "space_group": "Pm-3m", "property": "relaxed structure and ground state", "method": {"name": "r²SCANh", "program": "dft", "in_general": "The crystal is relaxed with density functional theory in a plane-wave PAW code, using r²SCANh, a hybrid of r²SCAN with a tenth of exact exchange, with spin. DFT starts from a learned potential's guess (PET-MAD or PET-OMat) where that lies near the starting structure, and from the starting structure too where the guess goes far. A few collinear magnetic orders are tried wherever a moment survives, and the relaxation keeps the starting symmetry unless such an order lowers it. All this is at 0 K, for perfectly ordered crystals, without zero-point energy, spin–orbit coupling, a Hubbard U or long-range dispersion forces. Here r²SCAN relaxes each crystal first and searches its magnetic orders. r²SCANh then relaxes it again on a coarser k-mesh, and its energy is corrected to the usual mesh by the change that r²SCAN shows between the two. That leaves an error of about 2 meV per atom in an insulator, and up to 20 in a metal. Where both functionals give a crystal no moments and a gap of over 0.15 eV, and r²SCAN shows that the coarser mesh displaces its structure, that is corrected in the same way.", "caveats": ["In a magnetic alloy or element, r²SCANh has several states of the d orbitals, and one of lower symmetry may lie below this one. In our tests in HSE06 one did in four of eight such metals, by 0.04 to 0.21 eV per atom."]}, "notes": ["In a magnetic alloy or element, r²SCANh has several states of the d orbitals, and one of lower symmetry may lie below this one. In our tests in HSE06 one did in four of eight such metals, by 0.04 to 0.21 eV per atom.", "r²SCANh began from r²SCAN's result, and ran on a coarser k-mesh. Its energy is corrected to the usual mesh by the change that r²SCAN shows between the two, which in a metal leaves it uncertain by 5 to 20 meV per atom."], "values": {"volume_Å3_per_atom": 13.37, "density_g_per_cm3": 10.61, "formation_energy_eV_per_atom": -0.394, "band_gap_eV": 0.0, "magnetic_order": "ferromagnetic", "net_spin_moment_μB_per_formula_unit": 0.36, "largest_atomic_spin_moment_μB": 0.34}, "structure": {"cell": {"a": 2.99}, "sites": [["Ru", "1a", 0, 0, 0], ["Ga", "1b", 0.5, 0.5, 0.5]], "relaxed_in": "r²SCANh", "starting_structure": "a measured one from the Crystallography Open Database", "before_relaxation": {"space_group": "Pm-3m", "cell": {"a": 3.01}, "sites": [["Ru", "1a", 0, 0, 0], ["Ga", "1b", 0.5, 0.5, 0.5]]}}, "measured": ["Measured at an unlisted temperature: a = 3.010 Å (Monatshefte für Chemie 94, 838, 1963; COD 1523920). The relaxed volume is 2.0% smaller."], "notes_on_the_results": {"notes": ["Relaxed RuGa: space group Pm-3m, 2 atoms in the primitive cell, 13.37 Å³ per atom, 10.61 g/cm³", "Neighbours: Ru has 8 Ga at 2.59 Å and 6 Ru at 2.99 Å. Ga has 8 Ru at 2.59 Å and 6 Ga at 2.99 Å.", "Formation energy: −0.394 eV per atom, from hcp Ru (space group P6_3/mmc) and α-Ga (space group Cmce).", "Magnetism: ferromagnetic, with a net moment of 0.36 μB per formula unit (μ₀M = 0.155 T). The moments within atomic spheres, whose radii are about 0.4 of each atom's shortest bond and so grow with it, are Ru 0.34 μB. r²SCAN gives smaller moments or none. These came from a start with parallel high spins in r²SCANh, which ended 7 meV per atom below its run from r²SCAN's state, before any atom moved. Opposed spins of that size weren't tried, so they may lie lower.", "r²SCAN had relaxed the crystal to 13.48 Å³ per atom.", "Band gap (r²SCANh): none, so it is a metal."]}, "run_times": {"this_calculation": ["r²SCAN single point, 14 runs: from 2 s (2 atoms, 2,048 k-points, light settings) to 35 s (4 atoms, 1,024 k-points, spin-polarised, light settings) on 4 vCPUs, summing to 2.7 min.", "r²SCAN relaxation, 4 runs (2 atoms): from 6 s (3,456 k-points, 3 steps) to 70 s (8,788 k-points, spin-polarised, 4 steps) on 4 vCPUs (Intel Xeon), summing to 2.5 min.", "r²SCANh single point, 3 runs (2 atoms, 1,458 k-points): from 59 s (spin-polarised) to 88 s on 16 vCPUs (AMD EPYC), summing to 3.9 min.", "r²SCANh relaxation, 2 runs (2 atoms, 1,458 k-points, 4 steps): 79 s and 8.6 min (spin-polarised) on 16 vCPUs (AMD EPYC).", "Together these used 4.0 vCPU-hours."]}}